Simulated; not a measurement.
{"formula": "TiAl3", "space_group": "I4/mmm", "property": "relaxed structure and ground state", "method": {"name": "rVV10", "program": "VASP 6.6.1", "in_general": "The crystal is relaxed with density functional theory in VASP, a plane-wave PAW code, using rVV10, a nonlocal van der Waals functional, with spin. DFT starts from a learned potential's guess (PET-MAD or PET-OMat) where that lies near the starting structure, and from the starting structure too where the guess goes far. A few collinear magnetic orders are tried wherever a moment survives, and the relaxation keeps the starting symmetry unless such an order lowers it. All this is at 0 K, for perfectly ordered crystals, without zero-point energy, spin–orbit coupling or a Hubbard U. VASP gives the energies, forces and stresses, and our own optimiser moves the atoms and the cell, with the stress corrected for the finite cutoff."}, "structure": {"cell": {"a": 3.838, "c": 8.611}, "sites": [["Ti", "2a", 0, 0, 0], ["Al", "2b", 0, 0, 0.5], ["Al", "4d", 0, 0.5, 0.25]], "relaxed_in": "rVV10", "starting_structure": "a calculated one from the Materials Project", "before_relaxation": {"space_group": "I4/mmm", "cell": {"a": 3.822, "c": 8.561}, "sites": [["Ti", "2a", 0, 0, 0], ["Al", "2b", 0, 0, 0.5], ["Al", "4d", 0, 0.5, 0.25]]}}, "values": {"volume_Å3_per_atom": 15.86, "density_g_per_cm3": 3.37, "formation_energy_eV_per_atom": -0.399, "band_gap_eV": 0.0, "magnetic_order": "none"}, "notes_on_the_results": {"notes": ["Relaxed TiAl₃: space group I4/mmm, 4 atoms in the primitive cell, 15.86 Å³ per atom, 3.37 g/cm³", "Neighbours: Ti has 12 Al (4 at 2.71 and 8 at 2.88 Å) [cuboctahedron]. Al1 has 4 Ti at 2.71 Å and 8 Al at 2.88 Å [cuboctahedron]. Al2 has 8 Al (4 at 2.71 and 4 at 2.88 Å) and 4 Ti at 2.88 Å [cuboctahedron]. The shortest Ti–Ti distance is 3.84 Å.", "Formation energy: −0.399 eV per atom, from hcp Ti (space group P6_3/mmc) and fcc Al (space group Fm-3m).", "Magnetism: no moments survive from a start with parallel spins.", "Band gap (rVV10): none, so it is a metal. The density of states at the Fermi level, averaged over about 0.1 eV, is 0.43 per eV per atom."]}, "run_times": {"this_calculation": ["VASP, rVV10 single point (4 atoms, 75 k-points, spin-polarised, light settings): 13 s on 16 vCPUs (Intel Xeon).", "The learned potential PET-OMat, finite-difference Hessian to precondition DFT's relaxation, 2 runs (4 atoms): 8 s each on 4 vCPUs (AMD EPYC).", "VASP, rVV10 relaxation, 2 runs (4 atoms, 3 steps): 46 s (288 k-points) and 90 s (2,025 k-points) on 16 vCPUs (Intel Xeon).", "VASP, rVV10 single point with band energies (4 atoms, 800 k-points, bands at 153 k-points): 35 s on 16 vCPUs (Intel Xeon).", "Together these used 50 vCPU-minutes."]}}